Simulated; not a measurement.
{"formula": "SrBiBS4", "space_group": "C2/m", "property": "orbital make-up of the electronic states", "method": {"name": "r²SCAN+rVV10, with Löwdin's projections of the states", "program": "our DFT code", "known_error": "In our tests on 61 crystals, our DFT code and VASP agreed within 0.05 eV on a centre and 1 point on a share nine times in ten, but another choice of orbitals often changes a share by 10 to 60% of itself, and typically moves a centre by 0.1 eV, or by 0.3 for an early metal's d and 0.7 for a metal's p."}, "notes": ["Our DFT code projects the states on free atoms' orbitals, made orthogonal by Löwdin's method, and our own script averages over energy, so counts and shares are approximate.", "A shell's centre is the mean energy of the middle 80% of its filled states, over all its element's atoms, and its marks are the means around their 10% and 90% points. Its count includes its share of the bonds, so a formally empty shell has one too.", "Energies are from the valence-band top, and states are counted down to −17 eV. A shell may have gaps between its marks, so its centre is a mean and needn't be a level. Weight in a distant band can pull a mark far out, and the centre too.", "The shares of the highest filled and the lowest empty state are means over any states that are degenerate with them. Those within 0.3 eV can differ, since a flatter band nearby can outweigh that state.", "The rest of the states lies in shells that aren't named, such as most elements' outer s, or in no orbital, as between the atoms. Most metals' empty p shells aren't projected on, so their neighbours' counts and shares take in part of that weight.", "The empty d shell of Sr is projected on for the shares, and not for the counts.", "The d shell of Sr is wide enough to take in part of the neighbours' states, so its weight in the filled states can be too high.", "These states are calculated without spin–orbit coupling, which would split Bi 6p.", "The remaining notes are on the crystal's structure and ground state.", "Without spin–orbit coupling, the gap in r²SCAN+rVV10 of a compound of Pb, Bi or Po can be far wider than the real one, as it is in PbTe and Bi₂Te₃.", "With spin–orbit coupling a gap in r²SCAN+rVV10 is usually too narrow, so it needn't be nearer the real one than the gap without."], "structure": {"cell": {"a": 14.269, "b": 6.168, "c": 7.489, "beta": 102.11}, "sites": [["Sr", "4i", 0.1836, 0, 0.1862], ["Bi", "4i", 0.4605, 0, 0.2421], ["B", "4i", 0.1058, 0, 0.6533], ["S", "4i", 0.0343, 0, 0.8241], ["S", "4i", 0.3383, 0, 0.9432], ["S", "8j", 0.1411, 0.2518, 0.5661]], "relaxed_in": "r²SCAN+rVV10", "starting_structure": "a calculated one, made by putting other elements into a structure from the Materials Project or the Crystallography Open Database and relaxing it with the learned potential PET-OMat"}, "values": {"filled_shells": {"Bi 6s": {"electrons_per_atom": 1.9, "centre_eV": -9.96, "lower_mark_eV": -13.5, "upper_mark_eV": -4.1}, "Bi 6p": {"electrons_per_atom": 2.2, "centre_eV": null, "lower_mark_eV": null, "upper_mark_eV": -1.5}, "B 2p": {"electrons_per_atom": 2.3, "centre_eV": null, "lower_mark_eV": null, "upper_mark_eV": -2.2}, "S 3p": {"electrons_per_atom": 4.7, "centre_eV": -2.28, "lower_mark_eV": -5.4, "upper_mark_eV": -0.7}}, "shares_within_0.3_eV_of_the_valence_band_top_percent": {"S 3p": 95, "Bi 6p": 1, "Bi 6s": 1, "Sr 4d": 1, "the rest": 2}, "shares_within_0.3_eV_of_the_conduction_band_bottom_percent": {"Bi 6p": 55, "S 3p": 22, "B 2p": 8, "Sr 4d": 3, "the rest": 11}, "shares_of_the_highest_filled_state_percent": {"S 3p": 98, "the rest": 1}, "shares_of_the_lowest_empty_state_percent": {"Bi 6p": 62, "S 3p": 20, "B 2p": 4, "Sr 4d": 2, "the rest": 12}}, "ground_state": {"method": "r²SCAN+rVV10", "program": "our DFT code", "energy_above_hull_meV_per_atom": 19, "magnetic_order": "none"}, "notes_on_the_results": {"notes": ["Part of Bi 6p lies far down, among the s bands, which pull its lower mark down to −11.0 eV, and can pull its centre too, which comes out at −3.71 eV, so neither is given as a value.", "Part of B 2p lies far down, among the s bands, which pull its lower mark down to −12.9 eV, and can pull its centre too, which comes out at −6.68 eV, so neither is given as a value."]}, "run_times": {"this_property": ["Our DFT code, r²SCAN+rVV10 single point with density of states, 2 runs (14 atoms, 100 k-points, 800-point k-mesh for the density of states): 34 to 82 s each on 16 vCPUs.", "Of these, the runs added for the analysis of the shells (methods run: r²SCAN+rVV10) used 9.1 vCPU-minutes.", "Of these, the runs added for the analysis of the band edges (methods run: r²SCAN+rVV10) used 22 vCPU-minutes.", "A calculation may also rest on runs that weren't added for it."]}}